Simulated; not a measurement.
{"formula": "CaNp(PO4)2", "space_group": "C2", "property": "magnetic ground state among collinear orders", "method": {"name": "r²SCAN+U (U = 1 eV on Np)", "program": "dft", "known_error": "Our tests don't give its error for the magnetic order of a compound of Np or Pu, and it can choose the wrong order, or give one to a crystal that really has none."}, "notes": ["The moments are spins alone, and a site's is that within a sphere whose radius is about 0.4 of its atom's shortest bond.", "The values with spin–orbit coupling rest on a further run, with no atom moved and the spins started along c. All the others leave it out. A small change in an actinide's spin doesn't show that the coupling matters little.", "The moments on neptunium are the spins alone, without the orbital moment, which opposes the spin and is usually as large or larger. The real moments on neptunium, and their order, may be quite different, or they may vanish."], "caution": "Some of these results are doubtful; see the notes after them.", "structure": {"cell": {"a": 7.603, "b": 5.118, "c": 7.871, "beta": 90.07}, "sites": [["Ca", "2a", 0, 0, 0], ["Np", "2b", 0, 0.981, 0.5], ["P", "4c", 0.1161, 0.4339, 0.7477], ["O", "4c", 0.0421, 0.2431, 0.2646], ["O", "4c", 0.0564, 0.7218, 0.7329], ["O", "4c", 0.211, 0.3778, 0.9114], ["O", "4c", 0.2189, 0.3632, 0.5817]], "relaxed_in": "r²SCAN+U (U = 1 eV on Np)", "starting_structure": "a calculated one from the Open Quantum Materials Database"}, "values": {"magnetic_order": "ferromagnetic", "kind_of_order_is_decided_in_this_method": false, "net_moment_μB_per_formula_unit": 3.0, "magnetisation_T": 0.23, "site_moments_μB": {"Np": 2.68}, "with_spin_orbit": {"sizes_of_spin_moments_μB": {"Np": 2.55}, "net_spin_moment_μB_per_formula_unit": 2.87}, "without_it_on_the_same_k_points": {"sizes_of_spin_moments_μB": {"Np": 2.68}, "net_spin_moment_μB_per_formula_unit": 3.0}, "list_of_orders": [{"order": "parallel spins", "energy_meV_per_magnetic_atom": 0}, {"order": "spins opposed in none of the Np–Np pairs at 4.58 Å and all at 7.87 Å", "energy_meV_per_magnetic_atom": 0.0}, {"order": "spins opposed in half of the Np–Np pairs at 4.58 Å and none at 7.87 Å", "energy_meV_per_magnetic_atom": 1.0}, {"order": "spins opposed in half of the Np–Np pairs at 4.58 Å and all at 7.87 Å", "energy_meV_per_magnetic_atom": 1.0}, {"order": "spins opposed in all of the Np–Np pairs at 4.58 Å and all at 7.87 Å", "energy_meV_per_magnetic_atom": 1.4}]}, "ground_state": {"method": "r²SCAN+U", "program": "dft", "energy_above_hull_meV_per_atom": 36}, "notes_on_the_results": {"notes": ["By their coarse meshes of k-points, the list's energies can be several meV off.", "The crystal lies 36 meV per atom above another structure of this formula, one from the Materials Project in space group P-1.", "The magnetic order is undecided, since the lowest states are too close to rank with confidence. One of them has opposed spins and no net moment, and the values are for another.", "This is the lowest state found from eight collinear starts. The list's distances and energies, per Np, are from rougher runs with fewer k-points, on the structure relaxed from parallel spins. With the full k-points, and relaxed only where that promised a gain, the best other state lies within 0.1 meV per Np of it. In the rougher runs, an opposed order at +1.4 meV per Np has a gap in r²SCAN+U that is 0.10 eV wider than parallel spins'. The list leaves out further states, from +1.2 up.", "The electrons with a U may settle in several states, and this is the lowest that a search found in this cell."]}}